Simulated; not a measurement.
{"formula": "Ir3InB2", "space_group": "Pmma", "property": "relaxed structure and formation energy", "method": {"name": "r²SCAN", "program": "our DFT code", "known_error": "On alloys and other crystals with few anions or none in our tests, it missed measured formation enthalpies by 0.05 eV per atom and volumes by 1.5% on average. Its competing phases and elements may have used any of our builds. Put on one zero, their energies agreed within 0.13 meV per atom in nine of ten, but about one magnetic run in fifty ended in another state."}, "notes": ["A learned potential took the relaxation's first steps, and DFT finished it. No distortion of lower symmetry was looked for, except any that an order of spins or orbitals brings, so the crystal may be unstable against one.", "The values with spin–orbit coupling rest on a further run, with no atom moved. All the others leave it out. In our tests on six compounds, our DFT code and VASP differed by 0.01 eV per atom on average in the coupling's effect on the formation energy.", "The hull is built from a list of measured and predicted phases of these elements, in the same method. Most of those were relaxed by a learned potential and then loosely by DFT, which in a few left the potential's cell as it was.", "In our tests the cohesive energies of 22 transition metals missed by 0.4 eV per atom on average, and a compound carries its elements' errors in proportion.", "The states at the Fermi level are averaged over about 0.1 eV.", "A label such as Ir1 counts that element's sites, in the structure's order.", "Our list of phases has no other structure of this formula, so none was compared."], "values": {"formation_energy_eV_per_atom": -0.223, "energy_above_hull_meV_per_atom": 57, "cohesive_energy_eV_per_atom": 6.25, "band_gap_eV": 0.0, "states_at_fermi_level_per_eV_per_atom": 0.29, "unenhanced_sommerfeld_coefficient_mJ_per_K2_per_mol_of_atoms": 0.68, "density_g_per_cm3": 15.43, "volume_Å3_per_atom": 12.79, "magnetic_order": "none", "formation_energy_with_spin_orbit_eV_per_atom": -0.2, "band_gap_with_spin_orbit_eV": 0.0, "states_at_fermi_level_with_spin_orbit_per_eV_per_atom": 0.31, "dimensions_of_bonding": 3, "is_polar": false, "nearest_neighbours_Å": {"Ir–B": 2.11, "In–In": 2.85}, "neighbours": {"Ir1": "6 B (4 at 2.25 and 2 at 2.29 Å) and 8 Ir (2 at 2.85, 4 at 2.90 and 2 at 2.92 Å) [IrB₆ octahedron, angles 81 to 99°]", "Ir2": "3 B (1 at 2.11 and 2 at 2.15 Å), 6 Ir at 2.82 to 2.92 Å and 4 In (2 at 2.88 and 2 at 2.99 Å)", "In": "4 In (2 at 2.85 and 2 at 2.92 Å), 8 Ir (4 at 2.88 and 4 at 2.99 Å) and 1 B at 2.90 Å", "B1": "6 Ir (4 at 2.15 and 2 at 2.29 Å) and 1 In at 2.90 Å", "B2": "6 Ir (2 at 2.11 and 4 at 2.25 Å) [BIr₆ trigonal prism]"}, "lowest_mixture_of_other_formulas": [{"formula": "Ir9In5B4", "space_group": "P-62m", "share_of_atoms": 0.6, "formation_energy_eV_per_atom": -0.293, "structure_is_from": "the Materials Project"}, {"formula": "IrB", "space_group": "Cmcm", "share_of_atoms": 0.4, "formation_energy_eV_per_atom": -0.26, "structure_is_by_analogy": true}], "energy_above_that_mixture_meV_per_atom": 57}, "structure": {"cell": {"a": 5.695, "b": 2.925, "c": 9.212}, "sites": [["Ir", "2a", 0, 0, 0], ["Ir", "4j", 0.0025, 0.5, 0.2718], ["In", "2e", 0.25, 0, 0.5093], ["B", "2e", 0.25, 0, 0.1944], ["B", "2f", 0.25, 0.5, 0.8965]], "relaxed_in": "r²SCAN", "before_relaxation": {"source": "a calculated one from the Alexandria database", "space_group": "Pmma", "cell": {"a": 5.731, "b": 2.942, "c": 9.317}, "sites": [["Ir", "2a", 0, 0, 0], ["Ir", "4j", 0.0022, 0.5, 0.2711], ["In", "2e", 0.25, 0, 0.5087], ["B", "2e", 0.25, 0, 0.1934], ["B", "2f", 0.25, 0.5, 0.8966]]}}, "notes_on_the_results": {"notes": ["The formation energy is relative to fcc Ir, tetragonal In and α-rhombohedral B.", "No lower state came from starting with parallel or opposed spins.", "Its electrons could fill whole bands, but these overlap the next by at least 1.39 eV."]}, "run_times": {"relaxation_and_ground_state": ["The learned potential PET-MAD, first guess at the structure, which DFT may not use (12 atoms): 15 s on 4 vCPUs (AMD EPYC).", "Our DFT code, r²SCAN single point, 7 runs (12 atoms): from 9 s (210 k-points, light settings) to 21 s (576 k-points) on 4 vCPUs (AMD EPYC), summing to 98 s.", "Our DFT code, r²SCAN single point, 5 runs (spin-polarised, light settings): from 9 s (12 atoms, 210 k-points) to 22 s (24 atoms, 96 k-points) on 16 vCPUs (AMD EPYC), summing to 77 s.", "Our DFT code, r²SCAN relaxation, 2 runs (12 atoms): 10 s (240 k-points, 6 steps) and 13 s (576 k-points, 4 steps) on 16 vCPUs (AMD EPYC).", "Our DFT code, r²SCAN single point with band energies (12 atoms, 270 k-points, bands at 251 k-points): 10 s on 16 vCPUs (AMD EPYC).", "Our DFT code, r²SCAN single point with density of states (12 atoms, 162 k-points, 1,296-point k-mesh for the density of states): 10 s on 16 vCPUs (AMD EPYC).", "Our DFT code, r²SCAN+SOC single point with density of states (12 atoms, 162 k-points, 1,296-point k-mesh for the density of states): 33 s on 16 vCPUs (AMD EPYC).", "Together these used 48 vCPU-minutes."]}}